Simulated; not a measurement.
{"material": "amorphous Zr₃₅Al₂₇Ti₂₁Si₁₇ oxide", "family": "optical oxide films and glasses", "design": {"base": "Zr", "second": "Al", "second_percent": 27, "third": "Si", "third_percent": 17, "fourth": "Ti", "fourth_percent": 21}, "nominal_atomic_percent": {"Al": 9.42, "O": 65.1, "Si": 5.93, "Ti": 7.33, "Zr": 12.22}, "method": "One cell of this glass, which learned potentials quenched from the melt and DFT then relaxed. One cell's values scatter about the glass's. Springs kept the hot anions from pairing. So fast a quench leaves more disorder than a real glass has, and the composition may really crystallise or unmix. VASP then calculated the cells in r²SCAN+rVV10 at one k-point, without spin. A cell counts as relaxed if no force is over 0.15 eV/Å. A learned potential proposes how the ions follow a strain or a field, and directions in which it slides are pinned. That can leave one cell's modulus a fifth too high. The moduli are Voigt's averages, an upper bound. Neighbours are counted within 1.32 times the cation's usual distance to its three nearest anions, and their means are over the cations. The mean bond length averages each kind of bond's median. The formation energy is from the elements' crystals and molecules, whose runs had their own cutoff and k-meshes, with no correction. The electrons' responses are plain r²SCAN's. The spectrum is of independent electrons on a finer mesh, with the empty bands raised by HSE06's shift. Tauc's line is fitted where α is 30,000 to 200,000 per cm, and no gap is given where it ends well below the cells' lowest transitions. The index is at 633 nm, from ε∞ in a finite field, with that spectrum's dispersion.", "check_against_measurements": {"summary": "Against measurements on dense films and bulk glasses of oxides and oxynitrides, this method's mean error, and its root-mean-square error in a change, were: density 1% low and 5% (45 cases); Young's modulus 18% low and 21% (29 cases); index 1% high and 3% (34 cases); dielectric constant κ 3% low and 37% (76 cases); Tauc gap 13% low and 23% (31 cases, and 1 with no value). Over amorphous materials of all sorts, they were 1% high and 2% for 50 bond lengths, and 1% high and 13% for 53 coordination numbers. No formation energy or thermal conductivity was compared.", "properties": {"density": {"bar": "met", "least_change_taken_as_resolved": "12%"}, "Young's modulus": {"bar": "missed, with an error in a change of 21% (23% among films), against a bar of 11% and 64% for predicting no change", "least_change_taken_as_resolved": "26%"}, "refractive index": {"bar": "missed, with an error in a change of 4.1% among films, against a bar of 3.5% and 19% for predicting no change", "least_change_taken_as_resolved": "7%"}, "dielectric constant κ": {"bar": "missed, with an error in a change of 37% (45% among films), against a bar of 15% and 90% for predicting no change", "least_change_taken_as_resolved": "57%"}, "Tauc gap": {"bar": "missed, with an error in a change of 23%, against a bar of 9% and 39% for predicting no change", "least_change_taken_as_resolved": "26%"}, "mean bond length": {"bar": "missed, with an error in a change of 2.7% among films, against a bar of 2% and 22% for predicting no change", "least_change_taken_as_resolved": "4%"}, "mean coordination number": {"bar": "missed, with an error in a change of 13% (15% among films), against a bar of 10% and 69% for predicting no change", "least_change_taken_as_resolved": "17%"}}}, "known_limit": "In the comparison with measurements, five of nine films with much La or Zr had a calculated κ of 1.6 to 1.8 times the measured one, though two of LaLuO₃ had a third too little. So a rise in κ that comes from adding either may not be real.", "atoms_in_the_cell": {"Al": 10, "O": 65, "Si": 6, "Ti": 7, "Zr": 12}, "density_g_per_cm3": 4.07, "youngs_modulus_gpa": 127.542, "mean_coordination": 5.257, "mean_bond_length_angstrom": 1.944, "formation_energy_ev_per_atom": -3.332, "static_dielectric_constant": 15.32, "refractive_index": 1.981, "tauc_gap_ev": 4.454, "bulk_modulus_gpa": 103.927, "shear_modulus_gpa": 49.227, "electronic_dielectric_constant": 3.8, "hse06_gap_between_levels_at_gamma_ev": 4.297, "failures": [], "structure_from_the_learned_potential": {"cubic_cell_side_angstrom": 10.596, "positions_angstrom": {"Al": [[8.012, 4.993, 10.403], [5.645, 7.803, 1.89], [5.397, 0.076, 3.572], [9.284, 7.638, 4.688], [0.065, 2.416, 2.803], [7.263, 3.707, 7.552], [3.964, 7.822, 6.723], [4.439, 2.919, 3.526], [2.85, 10.136, 8.11], [3.259, 7.644, 0.902]], "O": [[6.512, 6.393, 2.34], [6.877, 9.424, 8.966], [1.577, 7.839, 0.534], [10.322, 3.712, 4.014], [5.478, 8.604, 6.158], [6.891, 4.568, 9.085], [2.868, 1.734, 0.415], [4.828, 7.376, 0.063], [3.62, 10.216, 3.867], [3.887, 5.984, 6.667], [6.049, 7.047, 7.976], [10.305, 7.727, 3.263], [1.53, 1.508, 3.254], [0.361, 1.561, 9.363], [8.445, 2.297, 10.459], [1.57, 4.126, 9.728], [4.22, 0.523, 8.759], [4.61, 1.363, 2.507], [9.653, 4.92, 9.745], [7.874, 4.208, 1.406], [4.0, 7.252, 2.507], [1.773, 5.84, 3.844], [5.825, 4.065, 6.406], [9.866, 7.518, 0.447], [5.338, 3.4, 0.483], [1.288, 9.995, 5.018], [6.37, 0.842, 10.397], [8.556, 4.783, 6.766], [10.55, 5.388, 1.791], [8.534, 10.21, 4.364], [8.318, 2.024, 5.404], [0.784, 10.382, 0.816], [1.122, 6.46, 8.598], [6.095, 0.59, 5.157], [8.872, 2.608, 7.958], [8.669, 7.683, 8.244], [7.325, 6.615, 10.423], [3.698, 8.603, 8.244], [9.219, 1.483, 2.606], [3.743, 9.484, 0.883], [10.347, 7.2, 5.965], [1.323, 9.861, 8.829], [1.854, 8.997, 2.747], [6.91, 0.487, 2.543], [0.65, 4.539, 6.891], [3.31, 3.098, 7.636], [7.925, 10.393, 6.938], [3.319, 3.734, 2.365], [9.341, 10.166, 9.672], [4.056, 5.127, 9.311], [5.973, 6.329, 4.955], [6.421, 2.054, 7.802], [8.803, 5.956, 4.117], [6.197, 3.25, 3.227], [3.75, 2.191, 5.004], [3.11, 0.348, 6.579], [9.019, 9.517, 1.798], [3.004, 8.001, 5.263], [2.702, 5.699, 1.001], [5.919, 8.765, 3.526], [0.277, 2.942, 1.146], [0.773, 1.881, 6.031], [4.262, 4.687, 4.344], [6.527, 8.986, 0.919], [7.752, 8.059, 5.458]], "Si": [[7.71, 0.542, 5.491], [0.345, 0.011, 9.828], [8.471, 0.092, 2.794], [2.441, 9.12, 4.285], [4.98, 5.227, 5.697], [6.217, 7.948, 4.892]], "Ti": [[5.646, 6.096, 9.418], [3.212, 5.563, 2.917], [0.247, 8.638, 1.723], [7.281, 8.445, 7.442], [10.582, 5.551, 3.479], [10.226, 3.002, 10.135], [2.048, 1.07, 5.145]], "Zr": [[4.57, 1.806, 6.906], [0.799, 6.008, 10.586], [6.728, 2.296, 1.284], [9.841, 3.129, 6.158], [7.839, 1.012, 8.889], [2.414, 4.808, 7.94], [8.209, 8.508, 10.515], [3.38, 3.646, 0.294], [9.982, 6.129, 7.501], [7.306, 4.947, 3.184], [5.117, 9.823, 10.014], [2.701, 0.443, 1.857]]}}, "structure_relaxed_by_dft": {"cubic_cell_side_angstrom": 10.587, "positions_angstrom": {"Al": [[8.009, 4.984, 10.39], [5.651, 7.794, 1.879], [5.383, 0.073, 3.571], [9.278, 7.606, 4.695], [0.059, 2.409, 2.787], [7.256, 3.707, 7.54], [3.976, 7.81, 6.74], [4.425, 2.907, 3.521], [2.851, 10.12, 8.102], [3.26, 7.62, 0.905]], "O": [[6.548, 6.413, 2.36], [6.867, 9.414, 8.957], [1.578, 7.831, 0.548], [10.312, 3.697, 3.998], [5.479, 8.606, 6.159], [6.886, 4.561, 9.076], [2.866, 1.718, 0.41], [4.832, 7.357, 0.071], [3.612, 10.195, 3.866], [3.888, 5.974, 6.668], [6.045, 7.034, 7.959], [10.273, 7.705, 3.259], [1.513, 1.5, 3.252], [0.366, 1.556, 9.35], [8.457, 2.312, 10.438], [1.569, 4.119, 9.711], [4.223, 0.527, 8.74], [4.587, 1.354, 2.511], [9.647, 4.93, 9.724], [7.87, 4.204, 1.401], [4.011, 7.23, 2.511], [1.777, 5.845, 3.847], [5.831, 4.065, 6.394], [9.861, 7.513, 0.443], [5.335, 3.39, 0.47], [1.273, 9.988, 5.012], [6.371, 0.848, 10.378], [8.546, 4.797, 6.768], [10.529, 5.38, 1.793], [8.515, 10.227, 4.357], [8.289, 2.053, 5.395], [0.775, 10.364, 0.814], [1.13, 6.461, 8.603], [6.072, 0.6, 5.159], [8.864, 2.61, 7.941], [8.658, 7.681, 8.243], [7.321, 6.604, 10.414], [3.716, 8.598, 8.263], [9.195, 1.491, 2.57], [3.736, 9.461, 0.886], [10.347, 7.209, 5.974], [1.326, 9.839, 8.818], [1.844, 8.977, 2.756], [6.888, 0.49, 2.533], [0.651, 4.552, 6.871], [3.313, 3.097, 7.622], [7.905, 10.39, 6.931], [3.315, 3.73, 2.356], [9.332, 10.153, 9.655], [4.054, 5.121, 9.3], [5.959, 6.331, 4.952], [6.417, 2.054, 7.795], [8.806, 5.922, 4.142], [6.181, 3.248, 3.216], [3.724, 2.182, 4.993], [3.104, 0.332, 6.566], [9.008, 9.504, 1.8], [3.004, 7.996, 5.285], [2.707, 5.697, 0.993], [5.901, 8.772, 3.519], [0.291, 2.949, 1.141], [0.768, 1.884, 6.057], [4.249, 4.672, 4.345], [6.522, 8.988, 0.915], [7.747, 8.054, 5.442]], "Si": [[7.69, 0.563, 5.489], [0.342, 0.003, 9.815], [8.451, 0.097, 2.783], [2.433, 9.103, 4.295], [4.977, 5.221, 5.69], [6.21, 7.95, 4.881]], "Ti": [[5.639, 6.083, 9.41], [3.217, 5.551, 2.913], [0.246, 8.625, 1.727], [7.271, 8.447, 7.432], [10.584, 5.539, 3.481], [10.239, 3.008, 10.113], [2.032, 1.076, 5.148]], "Zr": [[4.57, 1.793, 6.902], [0.799, 6.009, 10.584], [6.739, 2.293, 1.273], [9.834, 3.144, 6.149], [7.835, 1.017, 8.875], [2.408, 4.805, 7.922], [8.201, 8.496, 10.504], [3.378, 3.632, 0.284], [9.973, 6.141, 7.513], [7.311, 4.931, 3.182], [5.112, 9.815, 10.009], [2.694, 0.434, 1.865]]}}, "run_times": ["melt and quench on the learned potential PET-MAD-S 1.6 (with VASP's single points, to correct its pressure), 6 runs (98 to 103 atoms): 4,514 to 8,905 s each on 4 vCPUs (AMD EPYC, Intel Xeon).", "r²SCAN+rVV10 relaxation in VASP, 6 runs (98 to 103 atoms): 299 to 785 s each on 16 vCPUs (AMD EPYC, Intel Xeon).", "r²SCAN response to a field in VASP, 4 runs (98 to 103 atoms): 1,020 to 2,819 s each on 16 vCPUs (AMD EPYC, Intel Xeon).", "r²SCAN+rVV10 force constants in VASP, 4 runs (98 to 103 atoms): 496 to 1,203 s each on 16 vCPUs (AMD EPYC).", "r²SCAN+rVV10 elastic constants in VASP, 5 runs (100 to 103 atoms): 796 to 1,546 s each on 16 vCPUs (AMD EPYC, Intel Xeon).", "HSE06 levels in VASP, 4 runs (98 to 103 atoms): 171 to 316 s each on 16 vCPUs (AMD EPYC, Intel Xeon).", "r²SCAN optical spectrum in VASP, 4 runs (98 to 103 atoms): 621 to 1,185 s each on 16 vCPUs (AMD EPYC, Intel Xeon).", "r²SCAN+rVV10 elastic constants in VASP, with no result: 900 s on 16 vCPUs (Intel Xeon)."]}